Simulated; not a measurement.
{"formula": "FePd12In3", "space_group": "P4/mmm", "property": "magnetic ground state among collinear orders", "method": {"name": "r²SCAN", "program": "dft", "known_error": "On metals of V to Ni other than oxides and halides in our tests, it told rightly whether a magnet has a net moment or is an antiferromagnet in 82 of 96, made strong magnets' net moments 14% too large on average, and gave moments to 13 of 22 that have no magnetic order. Its competing phases and elements may have used any of our builds. Put on one zero, their energies agreed within 0.13 meV per atom in nine of ten, but about one magnetic run in fifty ended in another state."}, "notes": ["The moments are spins alone, and a site's is that within a sphere whose radius is about 0.4 of its atom's shortest bond.", "A label such as Pd1 counts that element's sites, in the structure's order.", "r²SCAN puts the magnetic metals Cr, Fe and Co too low in energy beside many of their compounds, so one that has been made can seem unstable, most of all where that element is among its competing phases.", "Plain r²SCAN's moments in the antiferromagnetic metals that we tested were about right where the measured ones are large, but 1 to 2 μB too high where those are about 2 μB or less. Plain r²SCAN also gives moments, small or large, to many metals that have no magnetic order."], "caution": "Some of these results are doubtful; see the notes after them.", "values": {"magnetic_order": "antiferromagnetic", "kind_of_order_is_decided_in_this_method": false, "net_moment_μB_per_formula_unit": 0.0, "site_moments_μB": {"Fe": [3.56, -3.56], "Pd1": [0.3, -0.3], "Pd3": [0.05, -0.05], "Pd4": [0.21, -0.21]}, "list_of_orders": [{"order": "parallel spins", "energy_meV_per_magnetic_atom": 0}, {"order": "the ground state's order (spins opposed in none of the Fe–Fe pairs at 3.98 Å and all at 15.77 Å)", "energy_meV_per_magnetic_atom": 0.3}, {"order": "spins opposed in 1/4 of the Fe–Fe pairs at 3.98 Å and none at 15.77 Å", "energy_meV_per_magnetic_atom": 55}, {"order": "spins opposed in half of the Fe–Fe pairs at 3.98 Å and all at 15.77 Å", "energy_meV_per_magnetic_atom": 65}, {"order": "spins opposed in all of the Fe–Fe pairs at 3.98 Å and all at 15.77 Å", "energy_meV_per_magnetic_atom": 86}]}, "structure": {"cell": {"a": 3.977, "c": 15.768}, "sites": [["Fe", "1a", 0, 0, 0], ["Pd", "1c", 0.5, 0.5, 0], ["Pd", "1d", 0.5, 0.5, 0.5], ["Pd", "2h", 0.5, 0.5, 0.2435], ["Pd", "4i", 0, 0.5, 0.1159], ["Pd", "4i", 0, 0.5, 0.3719], ["In", "1b", 0, 0, 0.5], ["In", "2g", 0, 0, 0.2454]], "relaxed_in": "r²SCAN", "starting_structure": "a calculated one from the Alexandria database"}, "ground_state": {"method": "r²SCAN", "program": "dft", "energy_above_hull_meV_per_atom": 24}, "notes_on_the_results": {"notes": ["By their coarse meshes of k-points, the list's energies can be several meV off.", "The magnetic order is undecided, since the lowest states are too close to rank with confidence. One of them has a net moment of 4.5 μB per formula unit, and the values are for another. Spins are parallel out to 14.34 Å, and opposed in all of the Fe–Fe pairs at 15.77 Å and in none at 15.91 Å. The spins form alternating (001) layers, 15.8 Å apart.", "This is the lowest state found from eight collinear starts. The list's distances and energies, per Fe, are from rougher runs with fewer k-points, on the structure relaxed from parallel spins. With the full k-points, and relaxed only where that promised a gain, this state lies 0.4 meV per Fe below parallel spins. Relaxing this order promised next to no gain, so its structure is the one to which the parallel start relaxed. The list leaves out further states, from +70 up."]}}